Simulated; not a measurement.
{"formula": "Rb2CuCo3F12", "space_group": "P-1", "property": "Bader charges", "method": {"name": "r²SCAN+U (U = 2.3 eV on Co), with Bader's analysis of the density", "program": "our DFT code", "known_error": "In our tests on over 100 crystals, our DFT code's and VASP's mean charges of an element differed by 0.01 e in the median, and by about 0.3 e at most, in perchlorates, where our DFT code's match a calculation with all the electrons."}, "notes": ["Sites are numbered by element in the order of the structure's list, and are given only where an element's atoms differ by 0.05 e or more.", "A Bader charge is not an oxidation state: in a salt it's usually smaller, and in an alloy it also counts how the atoms share the space.", "Our own script averages the atoms' charges, and gives any maximum of the density on a bond between two like atoms of a non-metal or metalloid to those atoms.", "The remaining notes are on the crystal's structure and ground state.", "r²SCAN+U can choose the wrong magnetic order, or give one to a crystal that really has none.", "With a U, an order of the d orbitals can distort a crystal far more than it really does."], "caution": "The crystal's structure or ground state is in some doubt; see the notes after the results.", "structure": {"cell": {"a": 7.115, "b": 7.145, "c": 7.318, "alpha": 90.74, "beta": 118.59, "gamma": 119.34}, "sites": [["Rb", "2i", 0.2517, 0.3714, 0.6333], ["Cu", "1a", 0, 0, 0], ["Co", "1c", 0, 0.5, 0], ["Co", "1d", 0.5, 0, 0], ["Co", "1f", 0.5, 0, 0.5], ["F", "2i", 0.1361, 0.3186, 0.0873], ["F", "2i", 0.2261, 0.683, 0.3073], ["F", "2i", 0.2393, 0.0749, 0.9239], ["F", "2i", 0.2596, 0.6625, 0.9466], ["F", "2i", 0.2835, 0.0932, 0.3553], ["F", "2i", 0.3558, 0.9193, 0.6781]], "relaxed_in": "r²SCAN+U (U = 2.3 eV on Co)", "starting_structure": "a calculated one from the Alexandria database"}, "values": {"mean_charges_e": {"Rb": 0.94, "Cu": 1.46, "Co": 1.85, "F": -0.74}, "charges_of_unlike_sites_e": {"Co1": 1.99, "Co2": 1.59, "Co3": 1.97}, "mean_basin_volumes_Å3": {"Rb": 29.8, "Cu": 8.7, "Co": 7.8, "F": 14.7}}, "ground_state": {"method": "r²SCAN+U", "program": "our DFT code", "energy_above_hull_meV_per_atom": 10, "magnetic_order": "ferrimagnetic", "kind_of_order_is_decided_in_this_method": false}, "notes_on_the_results": {"notes": ["The remaining notes are on the crystal's structure and ground state.", "The crystal's relaxation began in space group R-3m with 18 atoms in the primitive cell, and didn't keep that symmetry.", "Against the structure on which the magnetic orders were first compared, the lowest one's relaxation strains the crystal by up to 3.1% and shifts atoms by up to 0.24 Å.", "The magnetic order is in doubt, since the runs that ranked the orders may have filled the orbitals differently.", "The crystal has moments on Cu, which has no U, and in our tests on such compounds the gap in r²SCAN+U was typically a third of HSE06's."]}, "run_times": {"this_property": ["Our DFT code, r²SCAN+U single point with Bader charges (18 atoms, 150 k-points, spin-polarised): 1.8 min on 16 vCPUs (Intel Xeon)."]}}